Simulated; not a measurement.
{"formula": "Ta3S5", "space_group": "P1", "property": "surface energy and work function", "of": {"face": "(0 1 -1)", "terminations": ["half a plane of Ta, with 5 S at 1.24 Å beneath it as cut", "half a plane of Ta, with 5 S at 1.65 Å beneath it as cut"]}, "method": {"name": "r²SCAN on a slab", "program": "dft", "known_error": "In our r²SCAN tests, work functions were 0.2 eV too low on average and up to 0.7 (37 faces of 16 crystals), and five elements' mean surface energies within 21% of measurement; compounds' are untested."}, "notes": ["Those differ slightly, which adds to the error of any difference between the runs, and can by itself fail a check.", "The surface stress is rough: in our test on one face of a metal, it went from 0.8 to 1.9 N/m with the mesh and the thickness.", "The cut leaves half of one plane on each side, and a face that ends in a whole plane can have very different values.", "The cut breaks 6.2 Ta–S (2.36 to 2.54 Å) and 4.1 Ta–Ta (3.22 to 3.39 Å) bonds per nm², for the two new faces together.", "The slab's two sides differ, so its energy and stress are their means, and any pair of numbers is in the order of the terminations.", "The slab is bare and stoichiometric. A learned potential (PET-OMat) chose its cut and starting positions, from which r²SCAN relaxed it, with its middle held. A reconstruction may have been missed, and no other thickness was tried.", "The values leave out spin–orbit coupling."], "caution": "The crystal's structure or ground state is in some doubt; see the notes after the results.", "structure": {"cell": {"a": 5.796, "b": 7.132, "c": 7.891, "alpha": 108.34, "beta": 97.19, "gamma": 105.59}, "sites": [["Ta", "1a", 0, 0, 0], ["Ta", "1a", 0.0739, 0.3143, 0.78], ["Ta", "1a", 0.1974, 0.3949, 0.3997], ["Ta", "1a", 0.4051, 0.7927, 0.7963], ["Ta", "1a", 0.5998, 0.1948, 0.1924], ["Ta", "1a", 0.8027, 0.5905, 0.5953], ["S", "1a", 0.0356, 0.6508, 0.91], ["S", "1a", 0.1034, 0.9507, 0.6907], ["S", "1a", 0.2348, 0.0425, 0.2973], ["S", "1a", 0.303, 0.3566, 0.093], ["S", "1a", 0.451, 0.4371, 0.7016], ["S", "1a", 0.5007, 0.7469, 0.4939], ["S", "1a", 0.6341, 0.8428, 0.0991], ["S", "1a", 0.7022, 0.1538, 0.8893], ["S", "1a", 0.8192, 0.2231, 0.4875], ["S", "1a", 0.9029, 0.5516, 0.2956]], "relaxed_in": "r²SCAN", "starting_structure": "a guess, made by putting other elements into another crystal's structure, and relaxing or resizing it with learned potentials", "slab": {"atoms": 64, "thickness_A": 12.0, "surface_cell": {"a": 8.81, "b": 11.59, "gamma": 70.8}}}, "values": {"mean_surface_energy_J_per_m2": 0.72, "work_function_eV": [4.6, 4.77], "mean_tensile_surface_stress_averaged_over_directions_N_per_m": -0.6, "outer_atoms_move_out_from_slab_middle_A": [{"Ta": -0.61}, {"Ta": -0.82}]}, "ground_state": {"method": "r²SCAN", "program": "dft", "energy_above_hull_meV_per_atom": 0, "magnetic_order": "none"}, "notes_on_the_results": {"notes": ["Another cut of this face gives 0.75 J/m², as the mean of its two sides.", "The remaining notes are on the crystal's structure and ground state.", "The ground state's bands, in r²SCAN, touch or overlap only slightly, and that functional can close a real gap."]}, "run_times": {"this_property": ["The learned potential PET-OMat, first guess at the structure, which DFT may not use (16 atoms): 10 s on 4 vCPUs (Intel Xeon).", "The learned potential PET-OMat, screening and relaxations of candidate slabs, 3 runs (at most 112 atoms): from 99 s (1 face) to 6.8 min (22 faces) on 16 vCPUs (Intel Xeon), summing to 10 min.", "r²SCAN relaxation in a fixed cell, 5 runs (cell with vacuum): from 95 s (32 atoms, 35 k-points, 7 steps) to 13 min (80 atoms, 15 k-points, 19 steps) on 16 vCPUs (AMD EPYC), summing to 27 min.", "r²SCAN single point, 9 runs: from 68 s (16 atoms, 696 k-points) to 2.9 min (80 atoms, 28 k-points, cell with vacuum) on 16 vCPUs (AMD EPYC), summing to 18 min.", "r²SCAN relaxation in a fixed cell (80 atoms, 12 k-points, cell with vacuum, 12 steps): 48 min on 16 vCPUs (AMD EPYC).", "r²SCAN single point (80 atoms, 24 k-points, cell with vacuum): 9.2 min on 16 vCPUs (AMD EPYC).", "Together these used 30 vCPU-hours.", "These runs were for 6 cuts of its faces together."]}}